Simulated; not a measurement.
{"formula": "CeNbO4", "space_group": "I4_1/a", "property": "magnetic ordering temperature, exchange couplings and magnons", "method": {"name": "r²SCAN+U (U = 1 eV on Ce) fit to collinear orders' energies, with a classical Monte Carlo", "program": "The DFT code and UppASD 6.0.2", "known_error": "Our tests had too few crystals with such spins to give its error."}, "notes": ["These values belong to the calculated collinear order, which may well not be the real one, and another order would have others.", "The couplings are from the energies of collinear orders, with the relaxed crystal held. 12 runs were made, in cells of up to 24 atoms. The k-meshes have 30 to 75 points.", "The Curie–Weiss temperature is much rougher than an ordering temperature, and can have the wrong sign where couplings compete.", "With the same couplings, quantum spins S would have mean-field and Curie–Weiss temperatures (S + 1)/S times as large as these classical ones.", "With a U the couplings and magnons may still be too strong. Classical spins order too low, which can hide that in the temperature.", "The remaining notes are on the crystal's structure and ground state.", "In our tests on UO₂, CeO₂ and CeF₃, the gap in r²SCAN+U was about 1 to 3 eV too narrow (against the measured gaps in Chen and Kaltsoyannis, J. Phys. Chem. C 126, 11426, 2022; Lukens et al., Chemical Science, 2023; and Itoh et al., Journal of Luminescence, 2009).", "r²SCAN+U can choose the wrong magnetic order, or give one to a crystal that really has none."], "caution": "The crystal's structure or ground state is in some doubt; see the notes after the results.", "structure": {"origin_choice": 2, "cell": {"a": 5.373, "c": 11.513}, "sites": [["Ce", "4a", 0, 0.25, 0.125], ["Nb", "4b", 0, 0.25, 0.625], ["O", "16f", 0.1646, 0.0059, 0.7113]], "relaxed_in": "r²SCAN+U (U = 1 eV on Ce)", "starting_structure": "a measured one from the Crystallography Open Database"}, "values": {"curie_temperature_K": null}, "ground_state": {"method": "r²SCAN+U", "program": "dft", "energy_above_hull_meV_per_atom": 0, "magnetic_order": "ferromagnetic", "kind_of_order_is_decided_in_this_method": false}, "notes_on_the_results": {"notes": ["Because of the f moments of Ce, none of the figures below is given as a value.", "They are fitted to E = −Σ J e·e over pairs of unit vectors, so a positive J favours parallel spins. There are 5 couplings, out to 7.6 Å, which take in those of longer bonds. The fit has no separate term for one bond within that reach, at 6.66 Å, so its coupling is either missing or taken in by others. The fit misses the energies by 0.00 meV per spin, where those energies span 0.39 meV per spin. The spins are Ce 1.0 μB, by the orders' net moments. Spin–orbit coupling is left out, and the functional describes the f moments of Ce badly, so what follows may be far from the truth.", "The chief couplings in meV, each with the first atom's number of such neighbours: Ce–Ce +0.11 (4 at 3.94 Å), −0.02 (4 at 5.37 Å), −0.01 (4 at 6.66 Å), 0.00 (8 at 6.90 Å), 0.00 (4 at 7.60 Å).", "All of one atom's couplings add up to: Ce +0.31 meV.", "Cooled in UppASD, the model ends in a spiral with a period of about 19 Å, 0.01 meV per spin below this order. That gain is 4.4% of the cooled state's energy. In that state the Ce–Ce pairs at 3.94 Å that are parallel in this order have a mean cosine of +0.81, and the Ce–Ce pairs at 5.37 Å that are parallel in this order have a mean cosine of +0.31.", "In a classical Monte Carlo (UppASD) the cooled state orders at 0.40 K, against 1.2 K in mean field. That state isn't the collinear order that was calculated. The Curie–Weiss temperature is +1.2 K for these classical spins.", "The remaining notes are on the crystal's structure and ground state.", "The magnetic order is undecided, since the lowest states are too close to rank with confidence.", "The gap depends on the order: in r²SCAN+U and on the same k-points, another state, with opposed spins and no net moment, has a gap that is 0.08 eV wider."]}, "run_times": {"this_property": ["r²SCAN+U single point, 4 runs (spin-polarised): from 22 s (12 atoms, 75 k-points) to 86 s (24 atoms, 36 k-points) on 4 vCPUs (AMD EPYC), summing to 3.2 min.", "r²SCAN+U single point, 8 runs (24 atoms, spin-polarised): from 24 s (36 k-points) to 59 s (30 k-points) on 16 vCPUs (AMD EPYC), summing to 5.0 min.", "UppASD, classical Heisenberg Monte Carlo temperature scan with the model's ground state (2 spins and 24 couplings per cell, supercells of some thousands of spins): 22 s on 16 vCPUs (AMD EPYC).", "Together these used 1.7 vCPU-hours."]}}